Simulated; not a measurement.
{"formula": "C13H11ClF2N2O3", "space_group": "P-1", "property": "spin–orbit splittings at the band edges", "method": {"name": "r²SCAN with spin–orbit coupling", "program": "dft", "known_error": "In our tests on 11 semiconductors with no atom heavier than tellurium, r²SCAN's split-off energies were typically 5% under the measured ones (in Carrier and Wei, arXiv:cond-mat/0403409), while its gaps are usually too narrow, and its spin splittings have had only one test against measurement (Sakano et al., arXiv:1205.3005)."}, "notes": ["The bands, and so the gap, were made self-consistent with spin–orbit coupling, with no atom moved.", "The crystal has an inversion, which with time reversal keeps every level twofold, so no band's spins are split.", "Coordinates of k are in the reciprocal axes of the conventional cell.", "The remaining notes are on the crystal's structure and ground state.", "In a crystal of molecules, the gap in r²SCAN+rVV10 was typically 35 to 45% narrower than by G₀W₀ in our tests."], "values": {"r²SCAN_gap_without_the_coupling_eV": 2.86, "r²SCAN_gap_with_the_coupling_eV": 2.86, "valence_top_at": "near k = (−0.46, 0.47, 0.01)", "conduction_bottom_at": "near k = (−0.27, 0.23, 0.19)", "valence_spin_splitting_meV": 0, "valence_spin_splitting_coefficient_α_eV_Å": 0, "conduction_spin_splitting_meV": 0, "conduction_spin_splitting_coefficient_α_eV_Å": 0}, "structure": {"cell": {"a": 6.046, "b": 8.402, "c": 13.112, "alpha": 91.31, "beta": 99.81, "gamma": 105.03}, "sites": [["C", "2i", 0.0194, 0.2701, 0.0664], ["C", "2i", 0.0417, 0.2409, 0.5486], ["C", "2i", 0.0538, 0.4703, 0.8276], ["C", "2i", 0.1524, 0.4818, 0.1909], ["C", "2i", 0.1164, 0.3257, 0.4554], ["C", "2i", 0.1954, 0.6939, 0.9593], ["C", "2i", 0.2309, 0.5607, 0.9043], ["C", "2i", 0.3103, 0.0978, 0.854], ["C", "2i", 0.377, 0.7915, 0.0397], ["C", "2i", 0.3854, 0.2019, 0.3948], ["C", "2i", 0.4129, 0.0603, 0.3256], ["C", "2i", 0.4679, 0.0157, 0.8369], ["C", "2i", 0.4664, 0.8784, 0.7645], ["H", "2i", -0.0254, 0.3646, 0.4091], ["H", "2i", 0.0569, 0.1692, 0.0257], ["H", "2i", 0.1062, 0.8665, 0.4754], ["H", "2i", -0.015, 0.3255, 0.5961], ["H", "2i", 0.0737, 0.3656, 0.784], ["H", "2i", 0.1318, 0.0753, 0.8151], ["H", "2i", 0.1834, 0.2021, 0.5953], ["H", "2i", 0.27, 0.4299, 0.4752], ["H", "2i", 0.2871, 0.8112, 0.7318], ["H", "2i", 0.3949, 0.5287, 0.9212], ["H", "2i", 0.4459, 0.2081, 0.1958], ["O", "2i", 0.1658, 0.2052, 0.3858], ["O", "2i", 0.3294, 0.914, 0.0946], ["O", "2i", 0.4461, 0.705, 0.5522], ["N", "2i", 0.1903, 0.3565, 0.1404], ["N", "2i", 0.4108, 0.22, 0.9325], ["Cl", "2i", 0.3802, 0.5917, 0.2862], ["F", "2i", 0.2019, 0.9515, 0.2889], ["F", "2i", 0.4597, 0.025, 0.6125]], "relaxed_in": "r²SCAN+rVV10", "starting_structure": "a measured one from the Crystallography Open Database"}, "ground_state": {"method": "r²SCAN+rVV10", "program": "dft", "energy_above_hull_meV_per_atom": 314, "magnetic_order": "none"}, "notes_on_the_results": {"notes": ["Without the coupling, neither edge is a threefold level that lies clear of the other bands, so no split-off energy is given.", "The remaining notes are on the crystal's structure and ground state.", "Its volume ends 10% smaller and its cell's c ends 7% shorter than in the measured structure from which it began. The calculation leaves out thermal and zero-point expansion."]}, "run_times": {"this_property": ["r²SCAN single point, 2 runs (64 atoms): 20 s (18 k-points) and 38 s (72 k-points) on 16 vCPUs (Intel Xeon).", "r²SCAN single point with band energies, 2 runs (64 atoms, 18 k-points): 20 s (bands at 56 k-points) and 39 s (bands at 54 k-points) on 16 vCPUs.", "r²SCAN+SOC single point with band energies (64 atoms, 18 k-points, with a search for the band edges over many further k-points): 42 s on 16 vCPUs (Intel Xeon).", "Together these used 42 vCPU-minutes."]}}